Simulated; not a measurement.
{"formula": "AgNbO(SeO3)2", "space_group": "Cmcm", "property": "vacancy", "of": {"defect": "Nb vacancy", "charge": 0}, "method": {"name": "r²SCAN+rVV10 supercell, relaxed in a fixed cell", "program": "dft", "known_error": "In 25 pure metals the vacancy's energy was 0.3 eV from the measured one on average and up to 1.1 eV off, and five vacancies other than O's in compounds with a gap were 0.2 to 1.1 eV too low; no alloy or metallic compound was checked, and of magnetic compounds only two oxides, whose O vacancies were 0.3 and 0.9 eV too high."}, "notes": ["It is in a supercell of 88 atoms that repeats every 10.6 Å.", "In the compound the chemical potential of Nb is at most its element's, and wherever it is lower, the vacancy costs less by as much.", "Only the neutral defect was calculated, though in a crystal with a gap a charged one may cost less.", "The remaining notes are on the crystal's structure and ground state.", "r²SCAN+rVV10 puts Cu's and Ag's filled d levels too high, so such a compound's gap is typically 0.8 to 1.5 eV too narrow, and can close."], "caution": "Some of these results are doubtful; see the notes after them.", "structure": {"cell": {"a": 10.691, "b": 7.748, "c": 7.288}, "sites": [["Ag", "4a", 0, 0, 0], ["Nb", "4b", 0, 0.5, 0], ["Se", "8g", 0.2127, 0.2351, 0.25], ["O", "4c", 0, 0.5829, 0.25], ["O", "8g", 0.1462, 0.0406, 0.25], ["O", "16h", 0.1318, 0.3287, 0.0665]], "relaxed_in": "r²SCAN+rVV10", "starting_structure": "a measured one from the Crystallography Open Database"}, "values": {"formation_energy_with_its_atom_put_in_its_element_eV": 12.49, "the_same_with_no_atom_moved_eV": 17.0, "element_as": "bcc Nb (space group Im-3m)", "change_of_net_moment_muB": null}, "ground_state": {"method": "r²SCAN+rVV10", "program": "dft", "energy_above_hull_meV_per_atom": 0, "magnetic_order": "none"}, "notes_on_the_results": {"notes": ["Those differ slightly, which adds to the error of any difference between the runs, and can by itself fail a check.", "In the unrelaxed cell, electrons or holes crowd the bands, for which our own rough estimate has taken 1.79 eV off. Without such corrections, relaxing gains 5.94 eV.", "Relaxing moves the nearest atoms: 6 O by 0.27 Å outwards on average. The distances that shorten by 0.4 Å or more, to under 3.6 Å, are 4 Ag–O from 2.95 to 2.11 Å, 2 Ag–O from 3.71 to 2.49 Å, 2 Ag–O from 3.71 to 3.28 Å, 2 O–O from 3.70 to 2.94 Å, 4 O–O from 3.68 to 3.15 Å and 4 O–O from 3.88 to 3.38 Å. Further out, 2 Ag move by 1.0 Å.", "It has no moment in this cell, where both spins share an odd number of electrons equally, though a lone vacancy would have at least one unpaired. A state with 3.0 μB lies 0.19 eV lower in this cell. It was set aside, since it lies higher once each has its estimated correction for band filling. That estimate is rough for such a vacancy, so its moment is unsure. The crystal's gap in r²SCAN+rVV10 is 1.78 eV, and the vacancy leaves 2.0 empty states in it, about 0.3 eV above the valence band, and 3.0 holes in the valence band or near it. Electrons or holes crowd the band of so small a cell, and an estimate of that, 0.35 eV, has been taken off the energy. Even so, the vacancy's energy can lie 0.5 eV from a lone one's.", "Many real oxides, nitrides and halides trap a hole on one or two anions beside a cation's vacancy, and a functional without exact exchange tends to spread it. So such a vacancy's empty levels may lie much deeper in the gap, and nothing here shows that it is a shallow acceptor.", "A learned potential (PET-OMat) finds the crystal itself ready to distort, which may be its own error, so DFT started from the undistorted crystal. There was no general search for other minima, and one may be lower. Eight further starting structures for DFT had a new bond or two between the vacancy's anions, or one anion moved into the empty site. Those gave no clearly lower form. Also relaxed: the same site from a starting structure with bonded anions, 0.47 eV higher (its largest move is Ag's 0.98 Å and its shortest new contact is O–O at 1.40 Å); the same site from a starting structure with bonded anions, 0.88 eV higher (its largest move is O's 1.58 Å and its shortest new contact is O–O at 1.21 Å); the same site from a starting structure with bonded anions, 1.77 eV higher (its largest move is O's 0.77 Å and its shortest new contact is O–O at 1.39 Å); the same site from a starting structure with bonded anions, 1.81 eV higher; the same site from a starting structure with bonded anions, 1.95 eV higher; the same site from a starting structure with bonded anions, 2.11 eV higher."]}, "run_times": {"this_property": ["The learned potential PET-OMat, relaxations of a supercell with a vacancy (87 atoms, 1 defect position): 2.5 min on 16 vCPUs (Intel Xeon).", "r²SCAN+rVV10 relaxation in a fixed cell, 19 runs (4 k-points): from 19 s (88 atoms, 9 steps) to 4.1 min (87 atoms, 29 steps) on 16 vCPUs, summing to 23 min.", "r²SCAN+rVV10 single point, 21 runs (87 atoms): from 18 s to 1.7 min (both of those: 4 k-points, spin-polarised) on 16 vCPUs, summing to 13 min.", "r²SCAN+rVV10 single point, 2 runs (22 atoms): 8 s (16 k-points) and 22 s (64 k-points) on 4 vCPUs (Intel Xeon).", "r²SCAN+rVV10 single point (87 atoms, 4 k-points, spin-polarised): 2.2 min on 16 vCPUs (AMD EPYC).", "Together these used 11 vCPU-hours.", "Its runs, timed or not, include those on the perfect crystal, but not any shared ones behind its element's energy."]}}